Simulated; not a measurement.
{"formula": "YSi2", "space_group": "I4_1/amd", "property": "lattice thermal conductivity", "of": {"temperature_K": 300}, "method": {"name": "the phonons' Boltzmann equation with three-phonon, four-phonon and isotope scattering but none by electrons, and wave-like tunnelling between branches, on forces from r²SCAN", "program": "The DFT code, phono3py 4.13 and FourPhonon 1.3, with our own scripts for the force constants", "known_error": "In our test on six metals, against the lattice's part in published calculations that have the electrons' scattering, three came within 15% and three were about 2 to 4 times too high, and four carbides and nitrides that we checked for their high values were 4 to 9 times too high."}, "notes": ["The conductivity is a mean over directions, for the perfect lattice as it is at 0 K, whether or not that survives to this temperature.", "The force constants were fitted to the forces in 108 randomly displaced supercells, without the long-range forces of Born charges, which need a gap.", "In r²SCAN the crystal has no gap, or one of under 0.1 eV. Heat that electrons carry, which is most of a good metal's, is left out, and so is their scattering of phonons. In our test, InAs, InSb and black phosphorus, whose calculated gaps are under 0.1 eV, came within 13% of their measured conductivities. Cu, TiC and θ-TaN came within 15% of the lattice's part in published calculations that have that scattering, but W was 4 times as high. Al was about 2 to 3.5 times as high as published even without it. TiN, HfN, TaC and NbC, which were checked for their high values, were 4 to 9 times as high as published lattice parts.", "The strongest bonds set the cubic forces' share, which says little of a loosely held atom.", "The carriers' medians are weighted by the heat that each mode carries, and that of the free path needn't be the product of the other two. These medians follow whichever modes still carry the heat, so more scattering can raise them.", "Branches are counted from the lowest at each wavevector.", "The phonons' mesh has 2,250 wavevectors, and a listed mode's share of the heat is that of all its equivalent wavevectors together. The modes nearest Γ also stand for the longer waves that the mesh misses, so their shares, and those of the lowest frequencies, depend on the mesh.", "Tunnelling between branches is in the conductivity, and is left out of the shares of the heat and of the medians. Tunnelling isn't calculated again for any figure in grains, with one isotope or without four-phonon scattering.", "The grains' walls are taken to scatter every phonon.", "The heat capacity and the diffusivity too are the vibrations' alone.", "The supercells' electrons are smeared by 0.2 eV, which weakens any anomaly that comes from the Fermi surface.", "Wavevectors q are in the reciprocal axes of the conventional cell."], "caution": "The crystal's structure or ground state is in some doubt; see the notes after the results.", "values": {"conductivity_W_per_m_K": 3.0, "conductivity_by_axis_W_per_m_K": {"a": 3.5, "b": 3.5, "c": 2.0}, "isotopically_pure_conductivity_W_per_m_K": 3.0, "conductivity_in_100_nm_grains_W_per_m_K": 2.6, "lattice_thermal_diffusivity_mm2_per_s": 1.5, "isochoric_heat_capacity_MJ_per_m3_K": 1.94, "heat_carriers": {"median_free_path_nm": 8.1, "median_speed_km_per_s": 2.9, "median_lifetime_ps": 2.5, "percent_of_heat_capacity_that_carries_half_the_heat": 3.3}, "frequency_below_which_heat_is_carried_cm-1": {"50%": 73, "90%": 221}, "percent_of_heat_by_frequency_cm-1": {"0 to 50": 28, "50 to 100": 42, "100 to 150": 14, "150 to 200": 3, "200 to 250": 5, "250 to 300": 4, "over 300": 4}, "percent_of_heat_by_branch": {"1": 20, "2": 24, "3": 27, "4": 7, "5": 3, "6": 1, "7 to 18": 17}, "modes_that_carry_the_most_heat": [{"branch": 3, "at": "q = (1/15, 0, 0)", "equivalent_wavevectors": 4, "frequency_cm-1": 28, "speed_km_per_s": 5.1, "lifetime_ps": 36, "percent_of_heat": 4.7}, {"branch": 3, "at": "q = (1/15, 0, 1/5)", "equivalent_wavevectors": 8, "frequency_cm-1": 38, "speed_km_per_s": 5.1, "lifetime_ps": 12, "percent_of_heat": 2.5}, {"branch": 3, "at": "q = (1/15, 1/15, 1/5)", "equivalent_wavevectors": 8, "frequency_cm-1": 50, "speed_km_per_s": 5.2, "lifetime_ps": 8.8, "percent_of_heat": 1.7}, {"branch": 3, "at": "q = (1/15, 1/15, 0)", "equivalent_wavevectors": 4, "frequency_cm-1": 46, "speed_km_per_s": 5.6, "lifetime_ps": 12, "percent_of_heat": 1.6}, {"branch": 3, "at": "q = (0, 0, 1/5)", "equivalent_wavevectors": 2, "frequency_cm-1": 22, "speed_km_per_s": 4.8, "lifetime_ps": 29, "percent_of_heat": 1.3}, {"branch": 2, "at": "q = (1/15, 0, 0)", "equivalent_wavevectors": 4, "frequency_cm-1": 20, "speed_km_per_s": 3.5, "lifetime_ps": 19, "percent_of_heat": 1.2}, {"branch": 3, "at": "q = (2/15, 0, 1/5)", "equivalent_wavevectors": 8, "frequency_cm-1": 61, "speed_km_per_s": 5.0, "lifetime_ps": 7.7, "percent_of_heat": 1.2}, {"branch": 3, "at": "q = (2/15, 1/15, 1/5)", "equivalent_wavevectors": 16, "frequency_cm-1": 71, "speed_km_per_s": 4.8, "lifetime_ps": 4.4, "percent_of_heat": 1.2}], "heat_capacity_weighted_anharmonic_linewidth_percent_of_frequency": 2.9, "cubic_forces_at_classical_thermal_displacements_percent_of_harmonic": 22, "four_phonon_percent_of_heat_carrying_phonons_scattering": 4, "tunnelling_percent_of_conductivity": 6}, "structure": {"origin_choice": 2, "cell": {"a": 4.01, "c": 14.324}, "sites": [["Y", "4a", 0, 0.75, 0.125], ["Si", "8e", 0, 0.25, 0.2922]], "relaxed_in": "r²SCAN", "starting_structure": "a calculated one from the Materials Project"}, "ground_state": {"method": "r²SCAN", "program": "dft", "energy_above_hull_meV_per_atom": 78, "magnetic_order": "none"}, "notes_on_the_results": {"notes": ["The conductivity would be 5% higher without four-phonon scattering, and 9% lower in the relaxation-time approximation.", "Our own correction for the longest sound waves, which phono3py's mesh samples poorly, gives 6% of the conductivity.", "A separate calculation of its harmonic spectrum, by frozen waves, found no imaginary mode at its own wavevectors.", "The remaining notes are on the crystal's structure and ground state.", "Learned potentials relaxed some other structures of this formula and put them higher, and DFT didn't calculate them, so one may still be lower."]}, "run_times": {"this_property": ["Drawing of randomly displaced supercells: 1 s on 4 vCPUs (AMD EPYC).", "r²SCAN single point, 110 runs: from 6 s (18 atoms, 60 k-points) to 21 s (30 atoms, 80 k-points) on 16 vCPUs, summing to 21 min.", "r²SCAN single point, 2 runs (18 atoms, 48 k-points): 13 to 16 s each on 4 vCPUs (AMD EPYC).", "phono3py and FourPhonon, phonon Boltzmann transport with three-phonon scattering and randomly sampled four-phonon processes, after a fit of force constants to given forces (6 atoms, 2,250 three-phonon q-points): 2.8 min on 16 vCPUs (AMD EPYC).", "Together these used 6.3 vCPU-hours."]}}